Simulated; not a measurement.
{"formula": "KMnThSe4", "space_group": "P2_1/m", "property": "relaxed structure and formation energy", "method": {"name": "r²SCAN+rVV10", "program": "our DFT code"}, "notes": ["A learned potential took the relaxation's first steps, and DFT finished it. No distortion of lower symmetry was looked for, except any that an order of spins or orbitals brings, so the crystal may be unstable against one.", "The values with spin–orbit coupling rest on a further run, with no atom moved and the spins started along c. All the others leave it out. In our tests on ThN and ThTe, the coupling raised the formation energy by 0.01 eV per atom in our DFT code, but by 0.06 and 0.03 in VASP.", "The hull is built from a list of measured and predicted phases of these elements, in the same method. Most of those were relaxed by a learned potential and then loosely by DFT, which in a few left the potential's cell as it was.", "In our tests the cohesive energies of 22 transition metals missed by 0.4 eV per atom on average, and a compound carries its elements' errors in proportion.", "In our tests the cohesive energies of Th to Cm missed by up to 1 eV per atom.", "A label such as Se1 counts that element's sites, in the structure's order.", "Our list of phases has no other structure of this formula, so none was compared.", "Thorium has no stable isotope, so this crystal is radioactive.", "Its gap is called direct or indirect in the zone of the magnetic cell, which is twice as large as the crystal's primitive cell and folds its bands.", "Without a U, the gap in r²SCAN+rVV10 of a compound with moments on an open d shell can be several times too narrow.", "r²SCAN+rVV10 can choose the wrong magnetic order, or give one to a crystal that really has none."], "caution": "Some of these results are doubtful; see the notes after them.", "structure": {"cell": {"a": 7.211, "b": 6.079, "c": 9.227, "beta": 108.63}, "sites": [["K", "2e", 0.2371, 0.25, 0.4437], ["Mn", "2e", 0.7357, 0.25, 0.8085], ["Th", "2e", 0.2372, 0.25, 0.9367], ["Se", "2e", 0.9261, 0.25, 0.0847], ["Se", "2e", 0.9381, 0.25, 0.6454], ["Se", "4f", 0.4744, 0.5146, 0.782]], "relaxed_in": "r²SCAN+rVV10", "before_relaxation": {"source": "a calculated one from the Alexandria database", "space_group": "P2_1/m", "cell": {"a": 7.016, "b": 6.473, "c": 9.354, "beta": 108.08}, "sites": [["K", "2e", 0.2326, 0.25, 0.4406], ["Mn", "2e", 0.7254, 0.25, 0.8211], ["Th", "2e", 0.251, 0.25, 0.9423], ["Se", "2e", 0.9249, 0.25, 0.0833], ["Se", "2e", 0.9303, 0.25, 0.6589], ["Se", "4f", 0.4788, 0.5133, 0.7872]]}}, "values": {"formation_energy_eV_per_atom": -1.446, "energy_above_hull_meV_per_atom": 77, "cohesive_energy_eV_per_atom": 4.52, "band_gap_eV": 0.6, "gap_is_direct": true, "least_direct_gap_eV": 0.6, "density_g_per_cm3": 5.56, "volume_Å3_per_atom": 27.38, "magnetic_order": "antiferromagnetic", "kind_of_order_is_decided_in_this_method": true, "net_moment_μB_per_formula_unit": 0.0, "formation_energy_with_spin_orbit_eV_per_atom": -1.445, "band_gap_with_spin_orbit_eV": 0.57, "dimensions_of_bonding": 3, "is_polar": false, "nearest_neighbours_Å": {"Mn–Se": 2.41, "Th–Se": 2.86, "K–Se": 3.27}, "neighbours": {"K": "8 Se at 3.27 to 3.67 Å", "Mn": "4 Se (1 at 2.41, 2 at 2.43 and 1 at 2.48 Å) and 1 Th at 3.43 Å [MnSe₄, with angles of 83, 105, 113 and 123°]", "Th": "8 Se at 2.86 to 3.24 Å and 1 Mn at 3.43 Å", "Se1": "1 Mn at 2.48 Å, 3 Th (1 at 2.98 and 2 at 3.24 Å) and 1 K at 3.36 Å", "Se2": "1 Mn at 2.41 Å, 1 Th at 2.86 Å and 3 K (1 at 3.27 and 2 at 3.29 Å)", "Se3": "1 Mn at 2.43 Å, 1 Se at 2.86 Å, 2 Th at 3.02 and 3.11 Å and 2 K at 3.44 and 3.67 Å"}, "shortest_distances_of_other_pairs_Å": {"K–Mn": 3.87}, "lowest_mixture_of_other_formulas": [{"formula": "K2Mn3Se4", "space_group": "Ibam", "share_of_atoms": 0.429, "formation_energy_eV_per_atom": -1.179, "structure_is_by_analogy": true}, {"formula": "Th2Se5", "space_group": "Pbcn", "share_of_atoms": 0.333, "formation_energy_eV_per_atom": -1.8, "structure_is_from": "the Materials Project"}, {"formula": "KTh2Se6", "space_group": "Immm", "share_of_atoms": 0.143, "formation_energy_eV_per_atom": -1.691, "structure_is_from": "the Materials Project"}, {"formula": "K2ThSe3", "space_group": "C2/m", "share_of_atoms": 0.095, "formation_energy_eV_per_atom": -1.852, "structure_is_from": "Alexandria"}], "energy_above_that_mixture_meV_per_atom": 77}, "notes_on_the_results": {"notes": ["Through its 4 Se, Mn shares edges with 4 Th. Through its 8 Se, Th shares edges with 4 Mn and 4 Th, and corners with 2 Th. That count leaves out K.", "The formation energy is relative to bcc K, antiferromagnetic δ-Mn (lower in r²SCAN+rVV10 than its usual form), fcc Th and trigonal Se.", "In its magnetic order, a distortion shifts atoms by up to 0.01 Å, which is averaged out in the structure that is given."], "on_the_method": {"known_error": "On compounds with a large volume per atom in our tests, it missed measured formation enthalpies by 0.06 eV per atom and volumes by 1.7% on average. Its competing phases and elements may have used any of our builds. Put on one zero, their energies agreed within 0.13 meV per atom in nine of ten, but about one magnetic run in fifty ended in another state."}}, "run_times": {"relaxation_and_ground_state": ["The learned potential PET-OMat, first guess at the structure, which DFT may not use (14 atoms): 8 s on 4 vCPUs (Intel Xeon).", "Our DFT code, r²SCAN+rVV10 single point (14 atoms, 24 k-points, spin-polarised): 20 s on 4 vCPUs (AMD EPYC).", "Our DFT code, r²SCAN+rVV10 single point, 29 runs (spin-polarised): from 7 s (14 atoms, 100 k-points, light settings) to 33 s (28 atoms, 60 k-points) on 16 vCPUs, summing to 7.3 min.", "Our DFT code, r²SCAN+rVV10 relaxation, 6 runs (spin-polarised): from 24 s (14 atoms, 100 k-points, 6 steps) to 2.0 min (28 atoms, 60 k-points, 10 steps) on 16 vCPUs, summing to 5.9 min.", "Our DFT code, r²SCAN+rVV10 single point with band energies, 3 runs (28 atoms, spin-polarised): from 20 s (3×3×3 k-mesh, bands at 13 k-points) to 82 s (60 k-points, bands at 132 k-points) on 16 vCPUs (AMD EPYC), summing to 2.6 min.", "Our DFT code, r²SCAN+rVV10+SOC single point with band energies (28 atoms, 3×3×3 k-mesh, bands at 13 k-points): 77 s on 16 vCPUs (AMD EPYC).", "Together these used 4.6 vCPU-hours."]}}